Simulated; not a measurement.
{"formula": "Sc3IrZn3Ge2", "space_group": "P-62m", "property": "phonon-limited electrical resistivity", "method": {"name": "Harmonic phonons and their coupling to the electrons by linear response in r²SCAN, without spin–orbit coupling, and then the Boltzmann equation, whose result our own script scales to the converged plasma energy", "program": "dft", "known_error": "In our tests it gave 0.35 to 1.6 times the measured resistivities of 37 compounds, and typically 0.85 times."}, "notes": ["The mesh of phonons stands for a supercell 12 Å wide. The electrons' smearing of 0.4 eV, with which the phonons were calculated, can hide a weak charge-density wave. For the sums over the Fermi surface, the phonons and their coupling were interpolated onto a much denser mesh.", "The resistivity that is given without an axis is the inverse of the conductivity's mean over directions, the mean free path is a mean too, and the plasma energy a root mean square.", "The wire is a square one along the best of three directions at right angles, whose walls scatter every electron diffusely. Wires in other directions may differ: in our two tests on cubic metals, they gave up to 7% more in NiAl, and about twice as much in ReO₃.", "Spin fluctuations are left out, and if they are strong here they would add to the resistivity. Spin–orbit coupling is left out, which may matter with Ir.", "In our tests on 20 superconductors, λ in r²SCAN was typically 1.5 times the value inferred from experiment."], "caution": "Some of these results are doubtful; see the notes after them.", "structure": {"cell": {"a": 6.646, "c": 4.047}, "sites": [["Sc", "3f", 0.4088, 0, 0], ["Ir", "1a", 0, 0, 0], ["Zn", "3g", 0.7581, 0, 0.5], ["Ge", "2d", "1/3", "2/3", 0.5]], "relaxed_in": "r²SCAN", "starting_structure": "a guess, made by putting other elements into another crystal's structure, and relaxing or resizing it with learned potentials"}, "values": {"resistivity_300K_microohm_cm": 52, "resistivity_by_axis_300K_microohm_cm": {"a": 50, "c": 56}, "resistivity_rise_300K_percent_per_K": 0.36, "resistivity_77K_microohm_cm": 8.8, "resistivity_of_8nm_wire_along_best_of_three_axes_300K_microohm_cm": 78, "current_weighted_mean_free_path_300K_nm": 5.1, "drude_lifetime_300K_fs": 9.4, "electronic_thermal_conductivity_by_wiedemann_franz_300K_W_per_m_K": 14, "plasma_energy_eV": 3.2, "plasma_energy_by_axis_eV": {"a": 3.1, "c": 3.2}, "root_mean_square_fermi_speed_1e6_m_per_s": 0.36, "states_of_both_spins_at_fermi_level_per_eV_per_atom": 0.49, "electron_phonon_coupling_lambda": 0.46, "transport_electron_phonon_coupling": 0.48, "phonon_energy_below_which_half_of_the_transport_coupling_lies_meV": 15, "phonon_energy_below_which_half_of_the_resistivity_at_77K_lies_meV": 9.2}, "ground_state": {"method": "r²SCAN", "program": "dft", "energy_above_hull_meV_per_atom": 0, "magnetic_order": "none"}, "notes_on_the_results": {"notes": ["The density of states is averaged over much less than 0.1 eV, and a mean over that range differs from it.", "In μΩ cm, the resistivity is 1207 times the transport coupling, λ_tr, over the square of the plasma energy in eV, times 0.96 for how fully 300 K excites the phonons, and times 0.93 for the rest: the current favours the states that scatter least, and the bands change within kT of the Fermi level. The rise with temperature and the value at 77 K are by Ziman's formula, which at 77 K lay 10 to 80% above the full Boltzmann equation in our tests.", "The mean free path isn't scaled to the converged plasma energy, and its convergence with the mesh for the Fermi surface wasn't checked. With an eighth of the points on the mesh for the Fermi surface, the resistivity comes out within 1%, and the wire's differs by under 1%. The full mesh's density of states is within 3% of the converged one. The phonons' own mesh wasn't refined. At q = (0, 0, 0.5) and q = (0.5, 0, 0.5) in the reciprocal axes of the cell that is given, where a distortion would double the primitive cell, the phonons are merely interpolated, so an instability there could be missed."]}, "run_times": {"this_property": ["r²SCAN single point, 2 runs (9 atoms): 17 s (96 k-points) and 28 s (768 k-points) on 4 vCPUs (Intel Xeon).", "r²SCAN relaxation (9 atoms, 324 k-points, 2 steps): 19 s on 4 vCPUs (Intel Xeon).", "r²SCAN DFPT electron–phonon coupling with its ground state, Boltzmann resistivity and Eliashberg equations (9 atoms, 324 k-points, 12-point q-mesh, 6,144-point fine k- and q-mesh): 5.1 min on 60 vCPUs (AMD EPYC).", "Together these used 5.2 vCPU-hours."]}}